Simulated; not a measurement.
{"formula": "Mg4Te3S", "space_group": "Pmm2", "property": "Seebeck coefficient against doping and temperature", "of": {"carriers": "electrons"}, "method": {"name": "Boltzmann equation at a constant relaxation time, on r²SCAN's bands with spin–orbit coupling and without rVV10", "program": "The DFT code and BoltzTraP2 26.3.1", "known_error": "In our only tests with gaps over 1 eV in r²SCAN, on three oxides and TiCoSb, whose gaps reach 2.2 eV, it fell short of all 14 measured coefficients, typically by a third. Our checks add no k-points between the lines that a note describes, so a value can occasionally be off by several times what they show, above all where many bands cross near an edge, as in a supercell."}, "notes": ["Each mass is that of one parabolic band with as many electrons and the same conductivity or Seebeck coefficient.", "The values without an axis are for grains of all orientations side by side.", "While one sign of carrier conducts, the coefficient depends on how the relaxation time changes with energy, and not on its length. The second set of values has scattering in proportion to the density of states, which in doped crystals missed measurements by more, nearly always falling short, and sometimes had the wrong sign.", "Doping only moves the Fermi level in the static crystal's bands, which is crude at 10²¹ per cm³. Phonon drag and polarons are left out, and whether the crystal can be so doped or so heated isn't calculated.", "The remaining notes are on the crystal's structure and ground state.", "The gap in r²SCAN+rVV10 is typically 20 to 30% too narrow, by our tests."], "caution": "Some of these results are doubtful; see the notes after them.", "structure": {"cell": {"a": 4.413, "b": 8.891, "c": 6.171}, "sites": [["Mg", "1a", 0, 0, 0], ["Mg", "1b", 0, 0.5, 0.0623], ["Mg", "2h", 0.5, 0.2737, 0.4969], ["Te", "1c", 0.5, 0, 0.2703], ["Te", "2g", 0, 0.2645, 0.7666], ["S", "1d", 0.5, 0.5, 0.2635]], "relaxed_in": "r²SCAN+rVV10", "starting_structure": "a calculated one from the Materials Project"}, "values": {"net_doping_per_cm3": [1e+18, 1e+19, 1e+20, 1e+21], "seebeck_coefficient_microvolt_per_K": {"300 K": [-332, -151, -43, null], "600 K": [-424, -233, -86, null], "900 K": [-484, -290, -128, null]}, "seebeck_coefficient_with_scattering_by_density_of_states_microvolt_per_K": {"300 K": [-285, -110, -20, null], "600 K": [-371, -182, -40, null], "900 K": [-422, -228, -64, null]}, "seebeck_coefficient_by_axis_microvolt_per_K": {"a": {"300 K": [-332, -151, -43, null], "600 K": [-425, -234, -88, null], "900 K": [-486, -292, -131, null]}, "b": {"300 K": [-333, -152, -43, null], "600 K": [-425, -233, -85, null], "900 K": [-483, -289, -126, null]}, "c": {"300 K": [-331, -150, -42, null], "600 K": [-423, -232, -86, null], "900 K": [-483, -289, -129, null]}}, "conductivity_over_relaxation_time_1e18_per_ohm_m_s": {"300 K": [0.095, 0.93, 7.9, null], "600 K": [0.089, 0.88, 7.7, null], "900 K": [0.083, 0.82, 7.4, null]}, "conductivity_over_relaxation_time_by_axis_1e18_per_ohm_m_s": {"a": {"300 K": [0.09, 0.88, 7.5, null], "600 K": [0.084, 0.83, 7.3, null], "900 K": [0.079, 0.78, 7.1, null]}, "b": {"300 K": [0.094, 0.92, 7.9, null], "600 K": [0.089, 0.87, 7.7, null], "900 K": [0.083, 0.82, 7.3, null]}, "c": {"300 K": [0.1, 0.98, 8.2, null], "600 K": [0.094, 0.92, 8.0, null], "900 K": [0.088, 0.86, 7.7, null]}}, "fermi_level_above_the_conduction_band_bottom_eV": {"300 K": [-0.03, 0.05, 0.25, null], "600 K": [-0.12, 0.01, 0.23, null], "900 K": [-0.24, -0.05, 0.21, null]}, "conductivity_mass_in_electron_masses": {"300 K": [0.3, 0.3, 0.36, null], "600 K": [0.32, 0.32, 0.37, null], "900 K": [0.34, 0.34, 0.38, null]}, "seebeck_mass_in_electron_masses": {"300 K": [0.28, 0.29, 0.31, null], "600 K": [0.29, 0.29, 0.33, null], "900 K": [0.31, 0.31, 0.35, null]}, "highest_power_factor_over_relaxation_time_1e10_W_per_m_K2_s": {"300 K": 2.1, "600 K": 7.6, "900 K": 16}, "doping_at_that_power_factor_per_cm3": {"300 K": 1e+19, "600 K": 4e+20, "900 K": 4e+20}, "seebeck_coefficient_at_that_power_factor_microvolt_per_K": {"300 K": -136, "600 K": -55, "900 K": -78}, "with_a_coefficient_of_at_least_100_microvolt_per_K": {"highest_power_factor_over_relaxation_time_1e10_W_per_m_K2_s": {"600 K": 5.9, "900 K": 14}, "doping_at_that_power_factor_per_cm3": {"600 K": 4e+19, "900 K": 2e+20}, "seebeck_coefficient_at_that_power_factor_microvolt_per_K": {"600 K": -129, "900 K": -100}}, "gap_of_these_bands_eV": 2.3}, "ground_state": {"method": "r²SCAN+rVV10", "program": "dft", "energy_above_hull_meV_per_atom": 44, "magnetic_order": "none"}, "notes_on_the_results": {"notes": ["The bands have a gap of 2.30 eV, against a gap of 2.39 eV without spin–orbit coupling.", "Within 0.3 eV of their bottom, the conduction bands have minima at Γ (one valley).", "The sums count the calculated bands' states within 1.2 eV of the band edges, with BoltzTraP2's limit on the Fermi function's argument (fd._FD_XMAX) set to 60. For the second set, our script finds the mean squared velocity at each energy in bins of 0.005 meV, on up to eight randomly shifted k-meshes.", "BoltzTraP2 interpolated the bands from 417 k-points that symmetry leaves distinct, and misses further points near the edges by about 1 meV. The crystal's lattice planes lie up to 8.9 Å apart, so each k-point near a band edge was put on a line of 12 across the zone, at right angles to those planes. As a check, the sums were repeated with lines of half as many, and with a Fourier series that is smoother from one line to the next, each time with other random shifts. That changes the given tables of Seebeck coefficients and conductivities by 1% or less, with a coefficient's size taken as at least 86 μV/K and at most 500.", "A null Seebeck coefficient at one doping is where the Fermi level would lie over 0.5 eV beyond the gap, which wasn't calculated.", "The highest power factor is sought among the dopings of 10¹⁷ to 10²¹ per cm³ that give the coefficient the carriers' own sign, and leave the Fermi level within 0.5 eV of the gap. At 600 and 900 K it is still rising at one of those limits. At 600 and 900 K its coefficient is under 100 μV/K in size, so the carriers' own conduction of heat would leave a poor thermoelectric.", "The remaining notes are on the crystal's structure and ground state.", "Another structure of this formula, one from Alexandria in space group Pmn2_1, lies 15 meV per atom below the crystal."]}, "run_times": {"this_property": ["r²SCAN single point, 2 runs (8 atoms): 7 s (36 k-points) and 11 s (144 k-points) on 4 vCPUs (AMD EPYC).", "r²SCAN single point with band energies, 3 runs (8 atoms, 36 k-points): from 6 s (bands at 7 k-points) to 16 s (bands at 79 k-points) on 4 vCPUs (AMD EPYC), summing to 31 s.", "r²SCAN+SOC single point with band energies, 2 runs (8 atoms, 36 k-points): 27 s (bands at 36 k-points) and 61 s (bands at 93 k-points) on 4 vCPUs.", "r²SCAN+SOC single point with band energies, 2 runs (8 atoms, 36 k-points): 18 s (bands at 85 k-points) and 47 s (bands at 237 k-points) on 16 vCPUs.", "BoltzTraP2, band interpolation and Boltzmann transport, 3 runs (8 atoms, 16 bands): from 14 s (417 irreducible k-points) to 18 s (289 irreducible k-points) on 4 vCPUs (Intel Xeon), summing to 50 s.", "BoltzTraP2, band interpolation and search for valleys (8 atoms, 16 bands, 186 irreducible k-points): 3 s on 4 vCPUs (AMD EPYC).", "Together these used 30 vCPU-minutes."]}}